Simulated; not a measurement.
{"formula": "RbAcSiTe4", "space_group": "P2_1/m", "property": "orbital make-up of the electronic states", "method": {"name": "r²SCAN+rVV10, with Löwdin's projections of the states", "program": "our DFT code", "known_error": "In our tests on 61 crystals, our DFT code and VASP agreed within 0.05 eV on a centre and 1 point on a share nine times in ten, but another choice of orbitals often changes a share by 10 to 60% of itself, and typically moves a centre by 0.1 eV, or by 0.3 for an early metal's d and 0.7 for a metal's p."}, "notes": ["Our DFT code projects the states on free atoms' orbitals, made orthogonal by Löwdin's method, and our own script averages over energy, so counts and shares are approximate.", "A shell's centre is the mean energy of the middle 80% of its filled states, over all its element's atoms, and its marks are the means around their 10% and 90% points. Its count includes its share of the bonds, so a formally empty shell has one too.", "The shares of the highest filled and the lowest empty state are means over any states that are degenerate with them. Those within 0.3 eV can differ, since a flatter band nearby can outweigh that state.", "The d shell of Ac is wide enough to take in part of the neighbours' states, so its weight in the filled states can be too high.", "The f shell of Ac is empty in the free atom, so its count is mixed in from other states, and its weight in the filled states depends much on the projection.", "These states are calculated without spin–orbit coupling, which would split Rb 4p and Te 5p.", "The remaining notes are on the crystal's structure and ground state.", "The gap in r²SCAN+rVV10 is typically 20 to 30% too narrow, by our tests.", "With spin–orbit coupling a gap in r²SCAN+rVV10 is usually too narrow, so it needn't be nearer the real one than the gap without."], "caution": "Some of these results are doubtful; see the notes after them.", "structure": {"cell": {"a": 7.409, "b": 7.589, "c": 9.904, "beta": 108.37}, "sites": [["Rb", "2e", 0.238, 0.25, 0.4351], ["Ac", "2e", 0.2659, 0.25, 0.9456], ["Si", "2e", 0.7071, 0.25, 0.8101], ["Te", "2e", 0.8943, 0.25, 0.0713], ["Te", "2e", 0.9002, 0.25, 0.6453], ["Te", "4f", 0.4859, 0.509, 0.7658]], "relaxed_in": "r²SCAN+rVV10", "starting_structure": "a calculated one from the Alexandria database"}, "values": {"filled_shells": {"Rb 4p": {"electrons_per_atom": 6.0, "centre_eV": -11.24, "lower_mark_eV": -11.3, "upper_mark_eV": -10.9}, "Ac 6d": {"electrons_per_atom": 1.8, "centre_eV": null, "lower_mark_eV": null, "upper_mark_eV": -0.9}, "Ac 5f": {"electrons_per_atom": 0.4, "centre_eV": -2.94, "lower_mark_eV": -10.5, "upper_mark_eV": -0.6}, "Si 3p": {"electrons_per_atom": 2.5, "centre_eV": null, "lower_mark_eV": null, "upper_mark_eV": -2.5}, "Te 5s": {"electrons_per_atom": 1.7, "centre_eV": -10.45, "lower_mark_eV": -12.0, "upper_mark_eV": -6.5}, "Te 5p": {"electrons_per_atom": 4.5, "centre_eV": -1.9, "lower_mark_eV": -4.3, "upper_mark_eV": -0.6}}, "shares_within_0.3_eV_of_the_valence_band_top_percent": {"Te 5p": 91, "Ac 6d": 2, "Ac 5f": 2, "Si 3p": 1, "Te 5s": 1, "the rest": 3}, "shares_within_0.3_eV_of_the_conduction_band_bottom_percent": {"Te 5p": 33, "Ac 6d": 21, "Ac 5f": 2, "Te 5s": 2, "Si 3p": 1, "the rest": 41}, "shares_of_the_highest_filled_state_percent": {"Te 5p": 93, "Ac 6d": 3, "Si 3p": 1, "Te 5s": 1, "Ac 5f": 1, "the rest": 2}, "shares_of_the_lowest_empty_state_percent": {"Te 5p": 34, "Ac 6d": 15, "Ac 5f": 2, "Te 5s": 2, "Si 3p": 1, "the rest": 46}}, "ground_state": {"method": "r²SCAN+rVV10", "program": "our DFT code", "energy_above_hull_meV_per_atom": 0, "magnetic_order": "none"}, "notes_on_the_results": {"notes": ["Part of Ac 6d lies far down, among the s bands, which pull its lower mark down to −10.7 eV, and can pull its centre too, which comes out at −2.98 eV, so neither is given as a value.", "Part of Si 3p lies far down, among the s bands, which pull its lower mark down to −10.6 eV, and can pull its centre too, which comes out at −5.00 eV, so neither is given as a value.", "Energies are from the valence-band top, and states are counted down to −12 eV, or −17 for Rb 4p, Ac 6d, Si 3p, Te 5s and Te 5p. A shell may have gaps between its marks, so its centre is a mean and needn't be a level. Weight in a distant band can pull a mark far out, and the centre too.", "The highest energy at which Rb 4p holds most of the states is −11.10 eV, and the next band begins 0.30 eV above that.", "The rest of the states lies in shells that aren't named, such as most elements' outer s, or in no orbital, as between the atoms. At the conduction-band bottom it is so large that the named shells are a poor description. Most metals' empty p shells aren't projected on, so their neighbours' counts and shares take in part of that weight."]}, "run_times": {"this_property": ["Our DFT code, r²SCAN+rVV10 single point with density of states (14 atoms, 48 k-points, 384-point k-mesh for the density of states): 49 s on 16 vCPUs (AMD EPYC)."]}}